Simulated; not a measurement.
{"formula": "Li2Ba2TeO6", "space_group": "R-3m", "property": "orbital make-up of the electronic states", "method": {"name": "r²SCAN, with Löwdin's projections of the states", "program": "our DFT code", "known_error": "In our tests on 61 crystals, our DFT code and VASP agreed within 0.05 eV on a centre and 1 point on a share nine times in ten, but another choice of orbitals often changes a share by 10 to 60% of itself, and typically moves a centre by 0.1 eV, or by 0.3 for an early metal's d and 0.7 for a metal's p."}, "notes": ["Our DFT code projects the states on free atoms' orbitals, made orthogonal by Löwdin's method, and our own script averages over energy, so counts and shares are approximate.", "A shell's centre is the mean energy of the middle 80% of its filled states, over all its element's atoms, and its marks are the means around their 10% and 90% points. Its count includes its share of the bonds, so a formally empty shell has one too.", "What a shell has below the lowest energy that is counted, as in the 2s bands of N, O and F, is left out, so its count can be short.", "Energies are from the valence-band top, and states are counted down to −12 eV, or −17 for Ba 5p and Te 5s. A shell may have gaps between its marks, so its centre is a mean and needn't be a level. Weight in a distant band can pull a mark far out, and the centre too.", "The shares of the highest filled and the lowest empty state are means over any states that are degenerate with them. Those within 0.3 eV can differ, since a flatter band nearby can outweigh that state.", "The empty d shell of Ba is projected on for the shares, and not for the counts.", "The d shell of Ba is wide enough to take in part of the neighbours' states, so its weight in the filled states can be too high.", "These states are calculated without spin–orbit coupling, which would split Ba 5p and Te 5p.", "The remaining notes are on the crystal's structure and ground state.", "The gap in r²SCAN is typically 20 to 30% too narrow, by our tests."], "caution": "Some of these results are doubtful; see the notes after them.", "structure": {"cell": {"a": 5.789, "c": 15.433}, "sites": [["Li", "6c", 0, 0, 0.4215], ["Ba", "6c", 0, 0, 0.2321], ["Te", "3a", 0, 0, 0], ["O", "18h", 0.1548, 0.8452, 0.0744]], "relaxed_in": "r²SCAN", "starting_structure": "a calculated one from the Alexandria database"}, "values": {"filled_shells": {"Ba 5p": {"electrons_per_atom": 5.9, "centre_eV": -10.73, "lower_mark_eV": -11.0, "upper_mark_eV": -10.1}, "Te 5s": {"electrons_per_atom": 0.7, "centre_eV": -8.7, "lower_mark_eV": -9.4, "upper_mark_eV": -8.6}, "Te 5p": {"electrons_per_atom": 1.2, "centre_eV": -4.8, "lower_mark_eV": -5.1, "upper_mark_eV": -4.5}, "O 2p": {"electrons_per_atom": 5.3, "centre_eV": -1.82, "lower_mark_eV": -5.0, "upper_mark_eV": -0.4}}, "shares_within_0.3_eV_of_the_valence_band_top_percent": {"O 2p": 97, "Ba 5d": 2, "the rest": 1}, "shares_within_0.3_eV_of_the_conduction_band_bottom_percent": {"O 2p": 29, "Te 5s": 22, "Ba 5d": 7, "the rest": 42}, "shares_of_the_highest_filled_state_percent": {"O 2p": 99, "the rest": 1}, "shares_of_the_lowest_empty_state_percent": {"O 2p": 26, "Te 5s": 21, "Ba 5d": 7, "the rest": 45}}, "ground_state": {"method": "r²SCAN", "program": "our DFT code", "energy_above_hull_meV_per_atom": 4, "magnetic_order": "none"}, "notes_on_the_results": {"notes": ["The highest energy at which Ba 5p holds most of the states is −10.43 eV, and the next band begins 1.45 eV above that.", "The rest of the states lies in shells that aren't named, such as most elements' outer s, or in no orbital, as between the atoms. At the conduction-band bottom it is so large that the named shells are a poor description. Most metals' empty p shells aren't projected on, so their neighbours' counts and shares take in part of that weight."]}, "run_times": {"this_property": ["Our DFT code, r²SCAN single point with density of states, 2 runs (11 atoms, 6×6×6 k-mesh, 12×12×12 k-mesh for the density of states): 18 to 23 s each on 16 vCPUs (Intel Xeon).", "Of these, the runs added for the analysis of the shells (methods run: r²SCAN) used 6.1 vCPU-minutes.", "Of these, the runs added for the analysis of the band edges (methods run: r²SCAN) used 4.8 vCPU-minutes.", "A calculation may also rest on runs that weren't added for it."]}}